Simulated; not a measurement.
{"formula": "GaN", "space_group": "P6_3mc", "property": "a dopant's or impurity's charge states, levels and formation energy", "of": {"defect": "Sr on Ga's site"}, "series": ["Guests on Ga's site in GaN (P6_3mc)", "Sr on Ga's site in different crystals"], "results": {"r²SCAN": {"method": {"name": "r²SCAN supercell at one k-point, searched from several starting structures in PBEsol, corrected for its size, and set against HSE06's band edges, with the energies of the states that are stable or nearly so from a larger supercell of 140 atoms", "program": "VASP 6.6.1 for the supercells and the alignment of the band edges, and our DFT code for the host's permittivities, gap in HSE06 and competing phases, with our own scripts for the search, the relaxations and the size correction", "known_error": "As it's run here, 23 levels of single acceptors were 0.20 eV from measured ones on average, or 48% of their mean depth, and mostly too deep. It gave no value for 1 more, which may be the harder ones. The tests of the method as it's run here weren't blind: the calculation, and our rules for which values count, were refined after results on those cases had been seen, though nothing was fitted to them. With earlier builds and no larger supercell, a blind test missed our pass mark on 15 acceptors, whose depths were 0.20 eV from measured ones on average (75% of the mean depth), and mostly too large. Localised holes have come out as much as 0.8 eV too deep, which for Zn in Ga₂O₃ was 108% of the measured depth. Formation energies were checked only for 8 interstitial 3d metals in Si, and were 0.43 eV (16%) from measured ones on average, and mostly too low.", "formation_energies": "They are VASP's, all lowered by 0.05 eV, which is our DFT code's difference from it on single points at a charge of −1, each with its own elements. That is because VASP's PAW files here are lighter."}, "values": {"host_band_gap_in_HSE06_eV": 3.21, "stable_charges": [1, 0, -1], "transition_levels": [{"charges": "+1/0", "above_valence_band_eV": null, "below_conduction_band_eV": null}, {"charges": "0/-1", "rests_on": "the carrier's orbital in the distorted cell without it, which avoids self-interaction", "above_valence_band_eV": 0.97, "below_conduction_band_eV": 2.24, "kind": "hole localised at the defect"}], "formation_energy_with_fermi_level_at_valence_band_top_eV": {"+1": 3.95, "0": 4.35, "-1": 5.32}, "formation_energy_with_fermi_level_in_mid_gap_eV": 3.72, "growth_for_these_energies": {"favours_the_defect": "most", "chemical_potentials_from_elements_at_0_K_eV": {"Sr": -1.27, "Ga": -0.27}, "in_equilibrium_with": ["N₂ gas at 1000 K and 1 bar", "solid SrGa₄ from the Materials Project"]}, "unpaired_electrons": {"+1": 2, "0": 1, "-1": 0}}, "bader_charges": {"method": "Bader's partition of r²SCAN's density in our DFT code, on VASP's structures and spins, in units of e. They are usually much smaller than formal charges.", "by_the_cell's_charge": {"+1": {"guest": 1.47, "atom_that_it_replaces": 1.67, "nearest_neighbours": [{"element": "N", "count": 4, "mean_charge": -1.54, "in_the_perfect_crystal": -1.67}]}, "−1": {"guest": 1.41, "atom_that_it_replaces": 1.67, "nearest_neighbours": [{"element": "N", "count": 4, "mean_charge": -1.73, "in_the_perfect_crystal": -1.67}]}}}, "second_code": {"method": "Our DFT code repeated the stable states in r²SCAN as single points on VASP's structures and spins, with its own PAW files and its own energies of the elements. It then searched each for a lower electronic state, with the spin free and the atoms held. The structures, the band edges, any change in a larger supercell and any hydrogen-like estimate are taken from the first calculation, so those aren't checked. For a localised carrier only the closed shell at its structure was repeated, since its energy is taken from that.", "levels_above_valence_band": {"(0/−1)": {"VASP_eV": 0.97, "dft_eV": 0.95, "difference_as_percent_of_the_gap": -0.6}}, "formation_energy_from_the_elements_in_mid_gap": {"VASP_eV": 2.77, "dft_eV": 2.71, "difference_as_percent": -1.9}, "search_by_charge": {"+1": "It found no state more than 0.05 eV lower.", "−1": "It found no state more than 0.05 eV lower."}}}, "HSE06": {"method": {"name": "HSE06 supercell at one k-point, with the atoms relaxed from where r²SCAN left them after a search in PBEsol, and corrected for its size, with r²SCAN's changes of energy in a larger supercell of 140 atoms", "program": "Our DFT code, after the semilocal runs in VASP 6.6.1, with our own scripts for the search, the relaxations and the size correction", "known_error": "As it's run here, 22 levels of single acceptors were 0.12 eV from measured ones on average, or 29% of their mean depth. It gave no value for 2 more, which may be the harder ones. The tests of the method as it's run here weren't blind: the calculation, and our rules for which values count, were refined after results on those cases had been seen, though nothing was fitted to them. It usually binds a localised hole less deeply than the study in r²SCAN does."}, "values": {"host_band_gap_eV": 3.21, "stable_charges": [1, 0, -1], "transition_levels": [{"charges": "+1/0", "above_valence_band_eV": 0.26, "below_conduction_band_eV": 2.95}, {"charges": "0/-1", "above_valence_band_eV": 0.69, "below_conduction_band_eV": 2.53}], "capture_of_a_carrier": {"charge_before": 0, "captures": "electron", "zero_phonon_line_eV": 2.53, "relaxation_energy_eV": 0.6, "mean_phonon_energy_meV": 54, "huang_rhys_factor": 11.2, "classical_barrier_to_nonradiative_capture_eV": 1.53, "emission_peak_if_radiative_eV": 1.92, "emission_width_at_300_K_eV": 0.48}}}, "DD-RSH-CAM": {"method": {"name": "DD-RSH-CAM supercell at one k-point, with the atoms relaxed from where r²SCAN left them after a search in PBEsol, and corrected for its size, with r²SCAN's changes of energy in a larger supercell of 140 atoms", "program": "Our DFT code, after the semilocal runs in VASP 6.6.1, with our own scripts for the search, the relaxations and the size correction", "known_error": "As it's run here, 20 levels of single acceptors were 0.53 eV from measured ones on average, or 122% of their mean depth, and mostly too deep. We count that as a miss. It gave no value for 4 more, which may be the harder ones. The tests of the method as it's run here weren't blind: the calculation, and our rules for which values count, were refined after results on those cases had been seen, though nothing was fitted to them. Localised holes have come out over 1 eV too deep, which for Li in MgO is over 150% of the measured depth."}, "values": {"host_band_gap_eV": 3.63, "stable_charges": [1, 0, -1], "transition_levels": [{"charges": "+1/0", "above_valence_band_eV": 0.73, "below_conduction_band_eV": 2.91}, {"charges": "0/-1", "above_valence_band_eV": 1.14, "below_conduction_band_eV": 2.49}], "capture_of_a_carrier": {"charge_before": 0, "captures": "electron", "zero_phonon_line_eV": 2.49, "relaxation_energy_eV": 0.7, "mean_phonon_energy_meV": 53, "huang_rhys_factor": 13.2, "classical_barrier_to_nonradiative_capture_eV": 1.13, "emission_peak_if_radiative_eV": 1.79, "emission_width_at_300_K_eV": 0.52}}}}, "agreement": "The functionals r²SCAN, HSE06 and DD-RSH-CAM agree that this defect can turn positive (a donor level) or negative (an acceptor level), and that it is stable at a charge of +1, 0 and −1. A level counts here however deep it is, and needn't dope the crystal. Of the levels that can be compared, (+1/0) differs most: HSE06 and DD-RSH-CAM put it 8% and 20% of the way up their gaps, and differ by 12% of the gap. Levels that aren't settled in r²SCAN are left out of this comparison, and may differ more. These results aren't independent: the hybrids start from r²SCAN's structures and spins, or from each other's, and try no other charge, and r²SCAN takes HSE06's band edges.", "formation_energy_from_the_elements_in_mid_gap": {"about": "The guest comes from its element at 0 K, and any atom that it replaces returns to its own, so no compound limits their chemical potentials. The Fermi level is in the middle of HSE06's gap, and each method has its own lowest charge there. The elements have r²SCAN's structures and magnetic orders in each method, but for weak moments and moves worth under 0.05 eV, and any change that r²SCAN found in a larger supercell is added in each. Unless it's noted otherwise, the r²SCAN and rev-vdW-DF2 values are VASP's, shifted by our DFT code's difference from it on single points in r²SCAN. The HSE06 value comes from the same code and supercells as its levels, with no dispersion forces. The rev-vdW-DF2 value comes from single points in VASP on r²SCAN's structures and spins, at each charge within 0.5 eV of the lowest in r²SCAN. HSE06's and rev-vdW-DF2's formation energies haven't been checked against measurements.", "r²SCAN": {"program": "VASP, shifted towards our DFT code", "charge": -1, "energy_eV": 2.71}, "HSE06": {"program": "our DFT code", "charge": -1, "energy_eV": 2.91, "by_charge_with_fermi_level_at_valence_band_top_eV": {"+1": 3.56, "0": 3.83, "−1": 4.51}}, "rev-vdW-DF2": {"program": "VASP, shifted towards our DFT code", "charge": -1, "energy_eV": 2.52}, "agreement": {"on_the_sign": "they agree", "spread_eV": 0.39, "spread_as_percent_of_the_mean_size": 14}}, "explaining_quantities": {"about": "These are for the first supercell, and the charges that came out stable, except those whose energy is only an estimate. Each functional relaxes from the last one's structure, and stops once it's predicted to gain under 8 meV more (16 in r²SCAN, after its first step), so distances may be a few hundredths of an Å off its own minimum, or still the last one's. One k-point can split bonds that should be equal, by as much as 6% for a soft centre in a narrow gap, and so a splitting of that size doesn't show a real distortion. A guest's move off its site may be false too. Orbitals are Kohn–Sham ones at the supercell's one k-point, which misses the band edges, and count from that functional's own valence-band top with no correction for the cell's charge, so they aren't transition levels. The nearest atoms needn't all be bonded.", "host_band_edges_on_r²SCAN's_structure_with_the_mean_potentials_aligned": {"r²SCAN": {"valence_band_top_eV": 0.0, "conduction_band_bottom_eV": 2.33}, "HSE06": {"valence_band_top_eV": -0.56, "conduction_band_bottom_eV": 2.65}}, "host_static_permittivity_in_r²SCAN_principal_values": [9.6, 9.6, 10.6], "r²SCAN": {"moments_and_shares": "within VASP's atomic spheres", "nearest_atoms_of_the_replaced_atom_Å": {"N": [1.95, 1.95, 1.95, 1.95]}, "by_charge": {"+1": {"nearest_atoms_Å": {"N": [2.32, 2.34, 2.34, 2.34]}, "guest_off_its_site_Å": 0.09, "largest_move_of_a_host_atom_Å": 0.43, "the_cell's_moment_μB": 2, "moment_on_the_guest_μB": 0.14, "highest_filled_orbital": {"eV": -0.12, "percent_on_the_guest": 9}, "lowest_empty_orbital": {"eV": 0.21, "percent_on_the_guest": 11}}, "0": {"nearest_atoms_Å": {"N": [2.28, 2.29, 2.31, 2.35]}, "guest_off_its_site_Å": 0.19, "largest_move_of_a_host_atom_Å": 0.51, "percent_of_the_trapped_carrier_on_the_guest": 14}, "-1": {"nearest_atoms_Å": {"N": [2.3, 2.31, 2.32, 2.35]}, "guest_off_its_site_Å": 0.03, "largest_move_of_a_host_atom_Å": 0.43, "the_cell's_moment_μB": 0, "highest_filled_orbital": {"eV": 0.46, "percent_on_the_guest": 11}, "lowest_empty_orbital": {"eV": 3.44, "percent_on_the_guest": 1}}}}, "HSE06": {"moments_and_shares": "Hirshfeld's and Voronoi's, in our DFT code", "nearest_atoms_of_the_replaced_atom_Å": {"N": [1.95, 1.95, 1.95, 1.95]}, "by_charge": {"+1": {"nearest_atoms_Å": {"N": [2.29, 2.31, 2.32, 2.35]}, "guest_off_its_site_Å": 0.15, "largest_move_of_a_host_atom_Å": 0.42, "the_cell's_moment_μB": 2, "moment_on_the_guest_μB": 0.14, "highest_filled_orbital": {"eV": -0.17, "percent_on_the_guest": 5}, "lowest_empty_orbital": {"eV": 1.08, "percent_on_the_guest": 7}}, "0": {"nearest_atoms_Å": {"N": [2.28, 2.29, 2.3, 2.35]}, "guest_off_its_site_Å": 0.2, "largest_move_of_a_host_atom_Å": 0.51, "the_cell's_moment_μB": 1, "moment_on_the_guest_μB": 0.07, "highest_filled_orbital": {"eV": 0.1, "percent_on_the_guest": 6}, "lowest_empty_orbital": {"eV": 1.48, "percent_on_the_guest": 8}}, "-1": {"nearest_atoms_Å": {"N": [2.27, 2.28, 2.29, 2.33]}, "guest_off_its_site_Å": 0.03, "largest_move_of_a_host_atom_Å": 0.4, "the_cell's_moment_μB": 0, "highest_filled_orbital": {"eV": 0.35, "percent_on_the_guest": 6}, "lowest_empty_orbital": {"eV": 4.33, "percent_on_the_guest": 1}}}}, "DD-RSH-CAM": {"moments_and_shares": "Hirshfeld's and Voronoi's, in our DFT code", "nearest_atoms_of_the_replaced_atom_Å": {"N": [1.95, 1.95, 1.95, 1.95]}, "by_charge": {"+1": {"nearest_atoms_Å": {"N": [2.27, 2.31, 2.31, 2.34]}, "guest_off_its_site_Å": 0.18, "largest_move_of_a_host_atom_Å": 0.47, "the_cell's_moment_μB": 2, "moment_on_the_guest_μB": 0.15, "highest_filled_orbital": {"eV": -0.2, "percent_on_the_guest": 3}, "lowest_empty_orbital": {"eV": 2.08, "percent_on_the_guest": 9}}, "0": {"nearest_atoms_Å": {"N": [2.27, 2.29, 2.3, 2.34]}, "guest_off_its_site_Å": 0.2, "largest_move_of_a_host_atom_Å": 0.52, "the_cell's_moment_μB": 1, "moment_on_the_guest_μB": 0.08, "highest_filled_orbital": {"eV": 0.09, "percent_on_the_guest": 6}, "lowest_empty_orbital": {"eV": 2.47, "percent_on_the_guest": 9}}, "-1": {"nearest_atoms_Å": {"N": [2.28, 2.29, 2.3, 2.33]}, "guest_off_its_site_Å": 0.04, "largest_move_of_a_host_atom_Å": 0.41, "the_cell's_moment_μB": 0, "highest_filled_orbital": {"eV": 0.35, "percent_on_the_guest": 6}, "lowest_empty_orbital": {"eV": 4.86, "percent_on_the_guest": 1}}}}}, "structure": {"host": {"relaxed_in": "r²SCAN", "relaxed_by": "our DFT code", "cell": {"a": 3.184, "c": 5.184}, "sites": [["Ga", "2b", "1/3", "2/3", 0], ["N", "2b", "1/3", "2/3", 0.3768]], "starting_structure": "a calculated one from the Materials Project"}, "defect_in_r²SCAN": {"supercell_vectors_Å": [[9.552, 0.0, 0.0], [4.776, 8.272, 0.0], [0.0, 0.0, 10.369]], "the_16_nearest_atoms_from_the_guest_by_charge_Å": {"+1": [["N", -1.92, -1.12, -0.68], ["N", 1.95, -1.1, -0.67], ["N", 0.03, 2.24, -0.68], ["N", 0.02, -0.01, 2.34], ["N", 0.02, -0.01, -3.05], ["Ga", -1.64, -0.96, -2.59], ["Ga", 0.02, 1.9, -2.59], ["Ga", 1.67, -0.96, -2.58], ["Ga", -3.23, 0.01, 0.12], ["Ga", -1.61, 2.81, 0.12], ["Ga", -1.6, -2.82, 0.12], ["Ga", 1.64, -2.81, 0.12], ["Ga", 1.66, 2.81, 0.12], ["Ga", 3.27, 0.02, 0.12], ["Ga", -1.58, -0.93, 2.76], ["Ga", 0.02, 1.84, 2.76]], "0": [["N", -1.91, -1.02, -0.7], ["N", 1.99, -0.93, -0.65], ["N", 0.12, 2.21, -0.63], ["N", 0.1, 0.12, 2.34], ["N", 0.08, 0.1, -3.05], ["Ga", -1.54, -2.72, 0.12], ["Ga", -1.57, -0.84, -2.61], ["Ga", 1.75, -2.65, 0.11], ["Ga", -3.18, 0.15, 0.13], ["Ga", 1.75, -0.83, -2.54], ["Ga", 0.1, 2.01, -2.52], ["Ga", -1.49, -0.8, 2.78], ["Ga", -1.47, 2.91, 0.11], ["Ga", 3.32, 0.14, 0.12], ["Ga", 1.7, -0.79, 2.76], ["Ga", 1.7, 2.89, 0.11]], "-1": [["N", -1.87, -1.08, -0.81], ["N", 1.88, -1.07, -0.81], ["N", 0.01, 2.17, -0.81], ["N", 0.0, 0.0, 2.35], ["Ga", -1.62, -2.77, -0.05], ["Ga", -3.2, -0.01, -0.05], ["Ga", 1.64, -2.76, -0.05], ["Ga", -1.58, 2.8, -0.05], ["Ga", 3.22, -0.01, -0.05], ["Ga", 1.6, 2.8, -0.05], ["Ga", -1.61, -0.93, 2.65], ["N", 0.0, 0.0, -3.24], ["Ga", 1.62, -0.92, 2.65], ["Ga", 0.01, 1.86, 2.65], ["Ga", 1.64, -0.94, -2.67], ["Ga", 0.01, 1.89, -2.67]]}}}, "notes": {"on all the methods": ["Charges from +1 to −1 were calculated, in a supercell of 72 atoms whose images lie 9.6 Å apart. There, at one mean-value k-point, away from Γ, VASP relaxed 23 defect structures with PBEsol, and then, with r²SCAN, the best at each charge that the defect held. A relaxation stops, often at its first step in the second functional, once it is predicted to gain under 4 meV more in the first or 8 meV in the second (16 after its first step), and that gain is counted. One that runs out of steps may have up to 50 meV left. The size correction (after Kumagai and Oba) uses a static permittivity of 9.6 to 10.6 by axis. Of the structures in PBEsol, 12 began from random distortions, at charges of +1, 0 and −1. Where PBEsol left other forms near the best there, the lowest few were relaxed in r²SCAN too. That stage found no clearly lower state that is counted.", "Only the nearest neighbours are listed, so longer bonds may be left out.", "Every value leaves out spin–orbit coupling, which in r²SCAN hardly changes the host's gap.", "The host was relaxed with its symmetry kept. On a coarser k-mesh that both codes took, VASP's gap with the supercell's PAW files differs from our DFT code's in HSE06 by −0.009 eV (−0.3%), and in DD-RSH-CAM by −0.003 eV (−0.1%).", "DD-RSH-CAM's share of exact exchange comes from the electronic permittivity in r²SCAN, and wasn't made self-consistent. Fitted to the screening in the random-phase approximation on r²SCAN's bands, its inverse range is 1.44 Å⁻¹.", "The search can still miss a lower structure. In 91 settled defects of a random sample, twelve further random starting structures at each charge that they held lowered the least energy at some Fermi level by over 0.1 eV in 11, in r²SCAN's first supercell. The median of those falls was 0.4 eV (17% of the gap), and the largest 1.9 eV. Counting unstable charges too, 27 of 424 states fell by over 0.1 eV. This record's values include no such further random structures.", "To scale any error here, 0.1 eV is 3.1% of this crystal's gap in HSE06. The tests and other runs of ours that the methods' notes cite mostly used earlier builds of the programs."], "on r²SCAN": ["Aligned by the mean electrostatic potential, HSE06's valence-band top lies 0.56 eV below r²SCAN's, and its conduction-band bottom 0.32 eV above r²SCAN's, whose gap is 2.33 eV with the supercell's settings. Unless it is said below, a deep level stays put while those edges move, so its depth changes by that edge's shift.", "With r²SCAN, VASP also relaxed the states that are stable or nearly so in a larger supercell, of 140 atoms whose images lie 12.2 Å apart, and corrected them likewise. That changed their energies by +0.09 eV at +1, −0.03 eV at 0, −0.01 eV at 0 with the hole trapped and −0.32 eV at −1. The results include those changes, while the structures and the relaxation that follows a capture are the first cell's. Any other charge takes the change of the nearest one that was repeated without a trapped carrier. Counting from the valence-band top, the first cell alone gave (+1/0) unsettled at 0.49 eV; (0/−1) at 1.29 eV. A still larger cell might move (0/−1) and the formation energy by up to as much again, either way.", "The level (+1/0) isn't settled, since if the localised hole comes out too deep, it comes out too near the valence band. The crossing (+1/−1) doesn't depend on that, and lies 0.69 eV above the valence-band top. At the level (0/−1) the hole is localised on a single N (one with 3 Ga and 1 Sr neighbours). Its energy is taken from the orbital that it empties, in the distorted cell with that orbital filled, since r²SCAN would spread it out, and moves with the valence-band top from r²SCAN to HSE06.", "At a charge of −1, it has 4 N at 2.30 to 2.35 Å, where Ga had 4 N at 1.95 Å. At a charge of +1, with two unpaired electrons and 68% of the atoms' spin on three N and one Sr, it has 4 N at 2.34 Å, where Ga had 4 N at 1.95 Å. At a charge of 0 the defect has the localised hole. 44% of its orbital is on one N, with 14% on one Sr and 17% in all on two more N nearby. The first N's 3 bonds to Ga, of 1.88 Å, lengthen by between 0.04 and 0.07 Å, and its bond to Sr, of 2.30 Å, shortens by 0.02 Å.", "The following capture's numbers are only for information, and aren't settled, since the carrier is loosely trapped, and in an earlier test in GaN such a one's emission came out 0.8 eV too low, or 23% of its gap. At a charge of 0 the defect can capture an electron from the conduction-band bottom, which frees 2.24 eV. The atoms then move, by 2.6 amu^½ Å in mass-weighted distance, and give 0.56 eV to phonons, so the emission peaks at 1.68 eV. Of that relaxation, 0.21 eV is the correction for the cell's size, mostly for the ions' polarisation beyond it. The motion and its forces are only those within the cell. By the forces that set off that motion, the phonons' mean energy is 54 meV, and so the Huang–Rhys factor is 10. That makes the band 0.41 eV wide at half its height in the cold, and 0.46 eV at 300 K. The two states' parabolas cross 1.3 eV up, which is the classical barrier to capture without light. Any error in HSE06's gap passes into these energies.", "These numbers aren't settled, and are only for information. Counted from the valence-band top, the runs put the level (+1/0) at 0.40 eV.", "N₂ is taken as no richer than at 1000 K and 1 bar, and all else is at 0 K.", "The supercell's shape and volume were held, and the strain around this Sr reaches its images, so the formation energies may be too high or too low.", "In GaN, two holes that spread as far over their neighbours as this one still came out about 0.2 eV too deep, or 6% of its gap, in the larger supercell. The charge 0 is stable by only 0.29 eV, which is within this method's error, so it may not be stable at all. HSE06 often makes so wide a gap too narrow, by a few tenths of an eV or, in the widest, by over 2 eV, so levels may lie further from one edge or both than is given, and one just inside the true gap may be missed. The edges' error also passes into the formation energies of charged states, and of those with a shallow or localised carrier.", "The chemical potentials rest on energies at 0 K in r²SCAN, by our DFT code, of the elements, the host and any competing phases, each relaxed within its symmetry and searched for lower magnetic states in small cells. Those phases were picked from lists of known and predicted crystals by earlier calculations and learned potentials' estimates, so one may have been missed. Unmeasured cells that seem to be only the host with a little of the guest weren't counted."], "on HSE06": ["Our DFT code then relaxed the perfect cell and four of the defect's structures in HSE06, on the same lattice. The perfect cell's atoms hardly moved. The valence-band top and the gap of 3.21 eV are HSE06's by our DFT code for the crystal's own cell, whose atoms were relaxed likewise, but on a k-mesh and with its symmetry kept. That hardly changed the gap.", "At each structure's end our DFT code searched for a lower electronic state, with the net spin free. The atoms were held in that search, so it can miss a state that is lower only once they have moved. For the states that count it found none more than 0.03 eV lower.", "With r²SCAN, VASP also relaxed the states that are stable or nearly so in a larger supercell, of 140 atoms whose images lie 12.2 Å apart, and corrected them likewise. That changed their energies by +0.09 eV at +1, −0.01 eV at 0 and −0.32 eV at −1. HSE06 wasn't run in that cell, and its energies at those charges are given the same changes. A still larger cell might move a level by up to as much again, either way. Any other charge takes the change of the nearest one that was repeated without a trapped carrier. Where its own hole is spread and not trapped, that state takes the change of the one without it.", "As the Fermi level rises through the gap, the defect's charge goes from +1 to 0, then −1. (+1/0) lies 0.26 eV above the valence-band top and 2.95 eV below the conduction-band bottom. (0/−1) lies 0.69 eV above the valence-band top and 2.53 eV below the conduction-band bottom.", "Counting from the valence-band top, the study from r²SCAN's energies, in the same gap, has (+1/0) unsettled at 0.40 eV; (0/−1) at 0.98 eV. That study's energy at a charge of 0 isn't plain r²SCAN's, whose self-interaction tends to spread a carrier. The trapped hole's energy is taken from its orbital, as calculated in the same structure without that carrier.", "At a charge of −1, it has 4 N at 2.27 to 2.33 Å, where Ga had 4 N at 1.95 Å. At a charge of 0, with one unpaired electron and 59% of the atoms' spin on one N, it has 4 N at 2.28 to 2.35 Å, where Ga had 4 N at 1.95 Å. At a charge of +1, with two unpaired electrons and 67% of the atoms' spin on three N, it has 4 N at 2.29 to 2.35 Å, where Ga had 4 N at 1.95 Å.", "The defect's own relaxation in HSE06 gained 0.05 eV at +1, 0.04 eV at 0 and 0.01 eV at −1. With self-interaction taken out, the study in r²SCAN traps a hole 0.98 eV from the valence-band top, at a charge of 0. Methods can differ by half an eV or more on such a carrier, even on one structure.", "At a charge of 0 the defect can capture an electron from the conduction-band bottom, which frees 2.53 eV. The atoms then move, by 2.7 amu^½ Å in mass-weighted distance, and give 0.60 eV to phonons, so the emission peaks at 1.92 eV. Of that relaxation, 0.16 eV is the correction for the cell's size, mostly for the ions' polarisation beyond it. The motion and its forces are only those within the cell. By the forces that set off that motion, the phonons' mean energy is 54 meV, and so the Huang–Rhys factor is 11. That makes the band 0.42 eV wide at half its height in the cold, and 0.48 eV at 300 K. The two states' parabolas cross 1.5 eV up, which is the classical barrier to capture without light. Any error in HSE06's gap passes into these energies. Stiff modes rule the phonons' mean energy, so the Huang–Rhys factor is a lower bound. This hybrid's light, as it's calculated here, wasn't checked against measurement.", "HSE06 often makes so wide a gap too narrow, by a few tenths of an eV or, in the widest, by over 2 eV, so levels may lie further from one edge or both than is given, and one just inside the true gap may be missed.", "The search can miss holes that are trapped on separate anions, and the hybrid was given a further start for them only where its notes say so, on one choice of atoms. So a state with several holes may lie lower than any here, by some tenths of an eV or more, which would move or add levels on the valence band's side."], "on DD-RSH-CAM": ["Our DFT code then relaxed the perfect cell and four of the defect's structures in DD-RSH-CAM, on the same lattice. The perfect cell's atoms hardly moved. The valence-band top and the gap of 3.63 eV are DD-RSH-CAM's by our DFT code for the crystal's own cell, whose atoms were relaxed likewise, but on a k-mesh and with its symmetry kept. That hardly changed the gap. DD-RSH-CAM's share of exact exchange falls from 100% at short range to 18% at long range, which is the inverse of the crystal's electronic permittivity, and is half way between at 0.3 Å.", "At each structure's end our DFT code searched for a lower electronic state, with the net spin free. The atoms were held in that search, so it can miss a state that is lower only once they have moved. For the states that count it found none more than 0.03 eV lower.", "With r²SCAN, VASP also relaxed the states that are stable or nearly so in a larger supercell, of 140 atoms whose images lie 12.2 Å apart, and corrected them likewise. That changed their energies by +0.09 eV at +1, −0.01 eV at 0 and −0.32 eV at −1. DD-RSH-CAM wasn't run in that cell, and its energies at those charges are given the same changes. A still larger cell might move a level by up to as much again, either way. Any other charge takes the change of the nearest one that was repeated without a trapped carrier. Where its own hole is spread and not trapped, that state takes the change of the one without it.", "As the Fermi level rises through the gap, the defect's charge goes from +1 to 0, then −1. (+1/0) lies 0.73 eV above the valence-band top and 2.91 eV below the conduction-band bottom. (0/−1) lies 1.14 eV above the valence-band top and 2.49 eV below the conduction-band bottom.", "Counting from the valence-band top, the study from r²SCAN's energies, in HSE06's gap of 3.2 eV, has (+1/0) unsettled at 0.40 eV; (0/−1) at 0.98 eV. That puts (0/−1) 2.24 eV below HSE06's conduction-band bottom. That study's energy at a charge of 0 isn't plain r²SCAN's, whose self-interaction tends to spread a carrier. The trapped hole's energy is taken from its orbital, as calculated in the same structure without that carrier.", "At a charge of −1, it has 4 N at 2.28 to 2.33 Å, where Ga had 4 N at 1.95 Å. At a charge of 0, with one unpaired electron and 68% of the atoms' spin on one N, it has 4 N at 2.27 to 2.34 Å, where Ga had 4 N at 1.95 Å. At a charge of +1, with two unpaired electrons and 70% of the atoms' spin on two N, it has 4 N at 2.27 to 2.34 Å, where Ga had 4 N at 1.95 Å.", "The defect's own relaxation in DD-RSH-CAM gained 0.17 eV at +1, 0.04 eV at 0 and 0.02 eV at −1. With self-interaction taken out, the study in r²SCAN traps a hole 0.98 eV from the valence-band top, at a charge of 0. Methods can differ by half an eV or more on such a carrier, even on one structure.", "At a charge of 0 the defect can capture an electron from the conduction-band bottom, which frees 2.49 eV. The atoms then move, by 2.8 amu^½ Å in mass-weighted distance, and give 0.70 eV to phonons, so the emission peaks at 1.79 eV. Of that relaxation, 0.16 eV is the correction for the cell's size, mostly for the ions' polarisation beyond it. The motion and its forces are only those within the cell. By the forces that set off that motion, the phonons' mean energy is 53 meV, and so the Huang–Rhys factor is 13. That makes the band 0.46 eV wide at half its height in the cold, and 0.52 eV at 300 K. The two states' parabolas cross 1.1 eV up, which is the classical barrier to capture without light. Any error in DD-RSH-CAM's gap passes into these energies. Stiff modes rule the phonons' mean energy, so the Huang–Rhys factor is a lower bound. This hybrid's light, as it's calculated here, wasn't checked against measurement.", "The search can miss holes that are trapped on separate anions, and the hybrid was given a further start for them only where its notes say so, on one choice of atoms. So a state with several holes may lie lower than any here, by some tenths of an eV or more, which would move or add levels on the valence band's side."]}, "run_times": ["HSE06 single point, with a search for lower states, in our DFT code (72 atoms): 183 s on 8 vCPUs (AMD EPYC).", "HSE06 relaxation, with a search for lower states, in our DFT code (72 atoms): 93 s on 8 vCPUs (AMD EPYC).", "HSE06 band edges of the host in our DFT code (4 atoms): 6 s on 16 vCPUs (AMD EPYC).", "HSE06 relaxation of the host's own cell in our DFT code (4 atoms): 14 s on 8 vCPUs (Intel Xeon).", "HSE06 band edges of the host in our DFT code (4 atoms): 13 s on 8 vCPUs (AMD EPYC).", "HSE06 relaxation, with a search for lower states, in our DFT code, 4 runs (72 atoms): 16 to 26 s each on one H200.", "DD-RSH-CAM single point, with a search for lower states, in our DFT code (72 atoms): 326 s on 8 vCPUs (AMD EPYC).", "DD-RSH-CAM relaxation, with a search for lower states, in our DFT code (72 atoms): 157 s on 8 vCPUs (AMD EPYC).", "DD-RSH-CAM band edges of the host in our DFT code (4 atoms): 7 s on 16 vCPUs (AMD EPYC).", "DD-RSH-CAM relaxation of the host's own cell in our DFT code (4 atoms): 15 s on 8 vCPUs (AMD EPYC).", "DD-RSH-CAM band edges of the host in our DFT code (4 atoms): 21 s on 8 vCPUs (Intel Xeon).", "DD-RSH-CAM relaxation, with a search for lower states, in our DFT code, 4 runs (72 atoms): 23 to 48 s each on one H200.", "HSE06 single point, with a search for lower states, in our DFT code (72 atoms): 9 s on one H200.", "DD-RSH-CAM single point, with a search for lower states, in our DFT code (72 atoms): 14 s on one H200.", "HSE06 single point of a reference in our DFT code, 2 runs (1 to 4 atoms): 29 to 38 s each on 8 vCPUs (AMD EPYC).", "r²SCAN single point, with a search for lower states, in our DFT code, 4 runs (72 atoms): 39 to 108 s each on 8 vCPUs (AMD EPYC, Intel Xeon).", "r²SCAN single point of a reference in our DFT code, 2 runs (1 to 4 atoms): 4 to 7 s each on 8 vCPUs (AMD EPYC)."]}